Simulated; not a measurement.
{"formula": "LaGaC", "space_group": "C2/m", "property": "optical response and colour of a metal", "method": {"name": "r²SCAN", "program": "dft", "known_error": "In our tests on 21 metals, its reflectance near 633 nm missed the measured one by 4 percentage points in the median, but by 19 to 28 in copper, TiN and AuAl₂, and in an earlier test by 38 in VN."}, "notes": ["The spectrum is that of independent particles, without local fields or spin–orbit coupling. The free electrons' damping isn't calculated, but taken as 0.1 eV. The transitions between bands are smeared by 0.1 eV, and their lifetimes, which would smooth peaks and dips, are left out.", "A reflectance is a flat surface's at normal incidence, and the colour is that of its mirror reflection in daylight. They and ε are means over polarisations. The film is free-standing and has that mean ε, and the sunlight is AM1.5G. The sphere is far smaller than the wavelength, and a value for a range is a mean over photon energy.", "r²SCAN misplaces the f levels of La, so the transitions from or to them are unreliable.", "The lowest plasmon is taken as the first energy at which ε₁ rises through zero with an ε₂ under 2, or under 5 if that zero is sharp. The strongest peak of energy loss can lie far higher. Over 8 eV ε₁ often grazes zero, so the plasmon can be many eV wide, and another zero could have counted. Its energy hasn't been tested against measurement."], "values": {"unscreened_plasma_energy_of_free_electrons_eV": 2.83, "least_unscreened_plasma_energy_over_polarisations_eV": 2.29, "polarisation_of_plasmon_and_onset": "in the direction in which the crystal conducts best", "lowest_plasmon_eV": 12.86, "interband_onset_eV": null, "reflectance_percent": {"450 nm": 46, "550 nm": 53, "633 nm": 51, "650 nm": 51}, "permittivity_at_633_nm": {"ε1": 0.88, "ε2": 18}, "interband_ε2": {"0.5 eV": 29, "0.75 eV": 25, "1 eV": 22, "1.25 eV": 21, "1.5 eV": 21, "2 eV": 18, "3 eV": 7.6, "5 eV": 6.6}, "colour_CIELAB": {"L*": 77, "a*": -3, "b*": 5, "C*": 6}, "sunlight_absorbed_by_an_opaque_piece_percent": 49, "daylight_through_a_10_nm_film_percent": 28, "width_of_hyperbolic_range_eV": 0.0, "absorption_of_a_small_sphere_in_water_um2_per_um3": {"400 to 700 nm": 21, "700 to 1350 nm": 5.8}, "mean_interband_ε2_from_800_to_2500_nm": 23}, "structure": {"cell": {"a": 7.548, "b": 4.166, "c": 8.055, "beta": 104.08}, "sites": [["La", "4i", 0.0811, 0, 0.2998], ["Ga", "4i", 0.3336, 0, 0.9894], ["C", "4i", 0.4141, 0, 0.4602]], "relaxed_in": "r²SCAN", "starting_structure": "a calculated one from the Alexandria database"}, "ground_state": {"method": "r²SCAN", "program": "dft", "energy_above_hull_meV_per_atom": 0, "magnetic_order": "none"}, "notes_on_the_results": {"notes": ["The free electrons' plasma energy is 2.83 eV (3.1 along b, 3.0 at 26° from a and 2.3 at 12° from c). The plasmon is given for light polarised in the direction in which the crystal conducts best. That polarisation's ε₁ first rises through zero at 0.81 eV, but with an ε₂ of 28 that is too damped to count as a plasmon. The lowest zero that is sharp, or has little loss, is the plasmon at 12.86 eV.", "For light polarised in the direction in which the crystal conducts best, the ε₂ of the transitions between bands is already over 1 at 0.3 eV, the lowest energy that is looked at, so no onset is given. A clear window, in which it stays under 1 just above the plasmon, is looked for only where the plasmon lies under 5 eV.", "At 633 nm, by axis, ε is −1.2 + 16i at 39° from c, 0.99 + 17i along b and 2.9 + 22i at 25° from a. Depending on the polarisation, the reflectance runs from 48 to 55%, a contrast of 8 points by the unrounded values.", "The absorption of a small sphere of it in water has no strong, clear peak between 0.5 and 5 eV, but rises to 56 μm² per μm³ by 5 eV. The sphere's plasmon needs ε₁ near −3.5 and a small ε₂.", "From 2.62 eV to 4.08 eV, ε₁ is negative for one polarisation and positive for another, and that is the widest of several such stretches. But to count as hyperbolic it has to be larger in size than ε₂ in both, and no such range is 0.05 eV wide. Within that stretch it comes nearest at 3.17 eV, where ε is −3.2 + 7.8i along a and 2.5 + 6.0i perpendicular to the ab plane."]}, "run_times": {"this_property": ["r²SCAN single point with independent-particle optics (6 atoms, 576 k-points, 60 empty bands, k·p interpolation between the k-points): 57 min on 4 vCPUs (AMD EPYC)."]}}